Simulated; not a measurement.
{"formula": "LaCu3Se3", "space_group": "P-31m", "property": "effective masses", "method": {"name": "r²SCAN without spin–orbit coupling or phonons, as the bare bands' conductivity masses, averaged over each edge's carriers at 300 K", "program": "The DFT code and BoltzTraP2 26.3.1", "known_error": "In our tests against HSE06 with spin–orbit coupling, r²SCAN's mean masses were 8% off for the electrons of 12 semiconductors and 13% off for the holes of nine, which were mostly too light."}, "notes": ["A carrier's mass is the harmonic mean over directions.", "The distance to the next band is the least at one k-point, among the states within 0.1 eV of the edge.", "Spin–orbit coupling splits a degenerate valence top, and can make the holes' density-of-states mass lighter.", "The remaining notes are on the crystal's structure and ground state.", "r²SCAN puts Cu's and Ag's filled d levels too high, so such a compound's gap is typically 0.6 to 1.1 eV too narrow, and can close."], "structure": {"cell": {"a": 7.06, "c": 6.869}, "sites": [["La", "2c", "1/3", "2/3", 0], ["Cu", "6k", 0.3523, 0, 0.3738], ["Se", "6k", 0.321, 0, 0.7369]], "relaxed_in": "r²SCAN", "starting_structure": "a calculated one, made by putting other elements into a structure from the Materials Project or the Crystallography Open Database and relaxing it with the learned potential PET-OMat"}, "values": {"electron_mass_mₑ": 0.92, "electron_masses_by_direction_mₑ": {"in the ab plane": 0.89, "along c": 0.97}, "electron_density_of_states_mass_mₑ": 2.1, "effective_density_of_conduction_states_at_300_K_per_cm3": 7.6e+19, "conduction_bottom_at": "L", "distance_to_the_next_conduction_band_eV": 0.16, "hole_mass_mₑ": 0.65, "hole_masses_by_direction_mₑ": {"in the ab plane": 0.53, "along c": 1.1}, "hole_density_of_states_mass_mₑ": 1.2, "effective_density_of_valence_states_at_300_K_per_cm3": 3.4e+19, "valence_top_at": "Γ", "distance_to_the_next_valence_band_eV": 0.0}, "ground_state": {"method": "r²SCAN", "program": "dft", "energy_above_hull_meV_per_atom": 36, "magnetic_order": "none"}, "notes_on_the_results": {"notes": ["Two bands meet at the valence top, to within 5 meV."]}, "run_times": {"this_property": ["r²SCAN single point with band energies (14 atoms, 4×4×4 k-mesh, bands at 34 k-points): 25 s on 4 vCPUs (AMD EPYC).", "r²SCAN single point with band energies, 5 runs (14 atoms, 4×4×4 k-mesh): from 19 s (bands at 251 k-points) to 33 s (bands at 320 k-points) on 16 vCPUs (AMD EPYC), summing to 2.1 min.", "BoltzTraP2, band interpolation and Boltzmann transport (14 atoms, 6 bands, 578 irreducible k-points): 35 s on 4 vCPUs (AMD EPYC).", "Together these used 37 vCPU-minutes."]}}